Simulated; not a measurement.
{"material": "amorphous Zr₄₂Ta₃₄La₂₄ oxide", "family": "amorphous high-κ oxides", "design": {"base": "Zr", "second": "La", "second_percent": 24, "third": "Ta", "third_percent": 34, "fourth": null, "fourth_percent": 0, "nitrogen": 0}, "nominal_atomic_percent": {"La": 7.87, "O": 67.21, "Ta": 11.15, "Zr": 13.77}, "method": "One cell of this glass, which learned potentials quenched from the melt and DFT then relaxed. One cell's values scatter about the glass's. Springs kept the hot anions from pairing. So fast a quench leaves more disorder than a real glass has, and the composition may really crystallise or unmix. VASP then calculated the cells in r²SCAN+rVV10 at one k-point, without spin. A cell counts as relaxed if no force is over 0.15 eV/Å. A learned potential proposes how the ions follow a strain or a field, and directions in which it slides are pinned. That can leave one cell's modulus a fifth too high. The moduli are Voigt's averages, an upper bound. Neighbours are counted within 1.32 times the cation's usual distance to its three nearest anions, and their means are over the cations. The mean bond length averages each kind of bond's median. The formation energy is from the elements' crystals and molecules, whose runs had their own cutoff and k-meshes, with no correction. The electrons' responses are plain r²SCAN's. The spectrum is of independent electrons on a finer mesh, with the empty bands raised by HSE06's shift. Tauc's line is fitted where α is 30,000 to 200,000 per cm, and no gap is given where it ends well below the cells' lowest transitions. The index is at 633 nm, from ε∞ in a finite field, with that spectrum's dispersion.", "check_against_measurements": {"summary": "Against measurements on dense films and bulk glasses of oxides and oxynitrides, this method's mean error, and its root-mean-square error in a change, were: density 1% low and 5% (45 cases); Young's modulus 18% low and 21% (29 cases); index 1% high and 3% (34 cases); dielectric constant κ 3% low and 37% (76 cases); Tauc gap 13% low and 23% (31 cases, and 1 with no value). Over amorphous materials of all sorts, they were 1% high and 2% for 50 bond lengths, and 1% high and 13% for 53 coordination numbers. No formation energy or thermal conductivity was compared.", "properties": {"density": {"bar": "met", "least_change_taken_as_resolved": "12%"}, "Young's modulus": {"bar": "missed, with an error in a change of 21% (23% among films), against a bar of 11% and 64% for predicting no change", "least_change_taken_as_resolved": "26%"}, "refractive index": {"bar": "missed, with an error in a change of 4.1% among films, against a bar of 3.5% and 19% for predicting no change", "least_change_taken_as_resolved": "7%"}, "dielectric constant κ": {"bar": "missed, with an error in a change of 37% (45% among films), against a bar of 15% and 90% for predicting no change", "least_change_taken_as_resolved": "57%"}, "Tauc gap": {"bar": "missed, with an error in a change of 23%, against a bar of 9% and 39% for predicting no change", "least_change_taken_as_resolved": "26%"}, "mean bond length": {"bar": "missed, with an error in a change of 2.7% among films, against a bar of 2% and 22% for predicting no change", "least_change_taken_as_resolved": "4%"}, "mean coordination number": {"bar": "missed, with an error in a change of 13% (15% among films), against a bar of 10% and 69% for predicting no change", "least_change_taken_as_resolved": "17%"}}}, "known_limit": "In the comparison with measurements, five of nine films with much La or Zr had a calculated κ of 1.6 to 1.8 times the measured one, though two of LaLuO₃ had a third too little. So a rise in κ that comes from adding either may not be real.", "atoms_in_the_cell": {"La": 8, "O": 70, "Ta": 12, "Zr": 14}, "density_g_per_cm3": 6.625, "youngs_modulus_gpa": 99.605, "mean_coordination": 6.441, "mean_bond_length_angstrom": 2.194, "formation_energy_ev_per_atom": -3.484, "static_dielectric_constant": 21.58, "refractive_index": 2.112, "tauc_gap_ev": 5.144, "bulk_modulus_gpa": 103.638, "shear_modulus_gpa": 37.171, "electronic_dielectric_constant": 4.306, "hse06_gap_between_levels_at_gamma_ev": 4.993, "failures": [], "structure_from_the_learned_potential": {"cubic_cell_side_angstrom": 11.295, "positions_angstrom": {"La": [[11.144, 3.41, 8.332], [10.075, 6.328, 1.065], [10.174, 9.273, 4.386], [1.909, 1.258, 11.227], [0.318, 10.513, 8.347], [2.916, 5.17, 6.335], [6.702, 3.247, 7.187], [5.6, 0.917, 0.321]], "O": [[5.521, 6.616, 7.414], [2.853, 7.362, 7.299], [2.765, 7.712, 4.625], [5.063, 1.484, 7.576], [7.904, 0.732, 7.832], [8.749, 3.061, 8.761], [9.134, 10.268, 9.754], [4.336, 4.13, 8.062], [7.412, 5.862, 3.026], [2.973, 7.054, 2.143], [10.771, 1.353, 9.485], [7.176, 0.533, 5.484], [2.202, 8.976, 9.289], [11.015, 1.315, 6.794], [9.758, 4.746, 10.533], [5.355, 10.37, 2.855], [8.272, 8.716, 3.214], [9.764, 10.308, 6.676], [1.854, 3.113, 9.578], [0.337, 7.41, 5.259], [4.208, 9.953, 7.464], [4.05, 9.862, 4.865], [5.077, 5.064, 2.559], [8.571, 2.522, 3.135], [10.052, 4.992, 6.229], [6.859, 3.499, 4.637], [4.459, 4.351, 4.816], [7.107, 9.953, 0.436], [0.547, 10.469, 10.882], [0.957, 5.613, 1.879], [7.71, 0.153, 2.576], [9.343, 0.634, 0.442], [2.084, 2.889, 6.87], [5.293, 7.983, 9.857], [9.043, 7.564, 6.041], [1.817, 0.266, 4.396], [9.797, 0.365, 4.39], [7.401, 7.049, 0.034], [1.454, 9.808, 6.4], [10.444, 10.409, 2.151], [2.895, 9.763, 2.518], [2.456, 0.659, 8.731], [4.181, 2.17, 10.273], [7.338, 5.567, 5.826], [3.887, 10.799, 11.021], [4.649, 1.425, 4.235], [7.439, 4.551, 0.792], [0.163, 2.144, 1.718], [9.534, 8.405, 0.086], [3.351, 1.207, 1.946], [5.746, 2.393, 2.117], [6.247, 10.337, 9.166], [11.226, 7.813, 2.752], [2.692, 3.866, 1.44], [2.246, 2.877, 3.932], [0.937, 6.602, 10.937], [4.842, 5.744, 0.149], [6.655, 9.173, 6.361], [7.477, 2.203, 10.741], [0.796, 5.627, 7.705], [8.814, 2.653, 6.087], [5.407, 7.151, 4.672], [11.02, 7.92, 8.169], [10.98, 2.867, 4.442], [7.838, 7.612, 8.436], [1.446, 5.257, 4.344], [5.837, 7.929, 2.02], [6.744, 4.813, 9.245], [3.033, 5.934, 9.738], [10.137, 4.806, 3.016]], "Ta": [[10.185, 10.155, 0.283], [10.663, 6.73, 6.66], [3.026, 8.96, 6.277], [9.157, 0.714, 6.164], [7.124, 7.425, 6.726], [3.427, 0.026, 3.463], [7.016, 9.655, 2.276], [1.399, 6.886, 3.424], [6.035, 5.417, 4.314], [8.042, 4.024, 10.351], [6.367, 6.059, 1.308], [3.368, 2.341, 8.583]], "Zr": [[7.526, 8.724, 10.088], [4.229, 8.415, 3.24], [0.718, 3.789, 2.848], [8.85, 1.051, 9.675], [9.063, 4.051, 4.565], [4.115, 9.603, 9.53], [4.035, 3.198, 2.934], [6.105, 11.002, 7.217], [2.644, 5.716, 0.541], [4.991, 5.972, 9.259], [1.433, 7.131, 9.076], [1.146, 1.868, 5.395], [9.821, 1.144, 2.422], [6.735, 1.614, 3.731]]}}, "structure_relaxed_by_dft": {"cubic_cell_side_angstrom": 11.25, "positions_angstrom": {"La": [[11.095, 3.418, 8.32], [10.03, 6.291, 1.051], [10.176, 9.246, 4.381], [1.888, 1.275, 11.175], [0.304, 10.48, 8.318], [2.884, 5.162, 6.31], [6.666, 3.239, 7.143], [5.574, 0.891, 0.327]], "O": [[5.482, 6.617, 7.378], [2.84, 7.323, 7.297], [2.794, 7.633, 4.628], [4.995, 1.506, 7.518], [7.861, 0.723, 7.805], [8.713, 3.032, 8.708], [9.118, 10.226, 9.703], [4.308, 4.133, 8.039], [7.409, 5.817, 3.022], [2.985, 7.009, 2.142], [10.735, 1.356, 9.478], [7.114, 0.555, 5.476], [2.18, 8.96, 9.234], [10.942, 1.314, 6.778], [9.747, 4.742, 10.436], [5.328, 10.314, 2.835], [8.274, 8.685, 3.208], [9.719, 10.254, 6.649], [1.852, 3.134, 9.576], [0.355, 7.368, 5.237], [4.176, 9.92, 7.442], [4.023, 9.826, 4.853], [5.064, 5.046, 2.566], [8.537, 2.534, 3.097], [10.017, 4.959, 6.21], [6.832, 3.49, 4.608], [4.445, 4.338, 4.825], [7.1, 9.909, 0.427], [0.557, 10.423, 10.839], [0.964, 5.587, 1.873], [7.672, 0.161, 2.551], [9.295, 0.622, 0.445], [2.063, 2.887, 6.862], [5.288, 7.962, 9.832], [8.997, 7.539, 5.974], [1.773, 0.244, 4.361], [9.709, 0.362, 4.373], [7.378, 7.007, 0.014], [1.421, 9.756, 6.355], [10.452, 10.387, 2.153], [2.882, 9.69, 2.51], [2.425, 0.668, 8.69], [4.189, 2.165, 10.223], [7.314, 5.518, 5.835], [3.84, 10.762, 11.001], [4.628, 1.402, 4.216], [7.458, 4.521, 0.795], [0.161, 2.144, 1.677], [9.49, 8.359, 0.08], [3.331, 1.203, 1.934], [5.724, 2.382, 2.106], [6.192, 10.34, 9.157], [11.197, 7.791, 2.731], [2.677, 3.83, 1.448], [2.244, 2.836, 3.934], [0.925, 6.603, 10.92], [4.838, 5.688, 0.145], [6.619, 9.182, 6.321], [7.433, 2.201, 10.69], [0.779, 5.614, 7.69], [8.771, 2.648, 6.047], [5.479, 7.16, 4.7], [10.947, 7.896, 8.146], [10.929, 2.822, 4.398], [7.8, 7.578, 8.367], [1.436, 5.208, 4.333], [5.841, 7.881, 2.013], [6.723, 4.797, 9.18], [3.016, 5.931, 9.71], [10.119, 4.797, 2.998]], "Ta": [[10.156, 10.104, 0.292], [10.605, 6.706, 6.636], [3.007, 8.914, 6.264], [9.101, 0.714, 6.152], [7.072, 7.414, 6.645], [3.399, 0.017, 3.446], [7.0, 9.597, 2.265], [1.401, 6.844, 3.408], [6.022, 5.383, 4.317], [8.021, 4.016, 10.284], [6.365, 6.013, 1.303], [3.353, 2.348, 8.54]], "Zr": [[7.502, 8.684, 10.025], [4.231, 8.37, 3.238], [0.736, 3.757, 2.826], [8.808, 1.045, 9.649], [9.029, 4.048, 4.531], [4.092, 9.57, 9.512], [4.02, 3.173, 2.929], [6.051, 10.974, 7.187], [2.64, 5.679, 0.536], [4.972, 5.952, 9.221], [1.408, 7.115, 9.056], [1.133, 1.846, 5.382], [9.782, 1.142, 2.41], [6.722, 1.603, 3.708]]}}, "run_times": ["melt and quench on the learned potential PET-MAD-S 1.6 (with VASP's single points, to correct its pressure), 6 runs (97 to 104 atoms): 7,398 to 8,579 s each on 4 vCPUs (AMD EPYC).", "r²SCAN+rVV10 relaxation in VASP, 6 runs (97 to 104 atoms): 516 to 4,417 s each on 16 vCPUs (AMD EPYC, Intel Xeon).", "r²SCAN response to a field in VASP, 4 runs (97 to 104 atoms): 2,775 to 4,566 s each on 16 vCPUs (AMD EPYC).", "r²SCAN+rVV10 force constants in VASP, 4 runs (97 to 104 atoms): 819 to 2,393 s each on 16 vCPUs (AMD EPYC).", "r²SCAN+rVV10 elastic constants in VASP, 6 runs (97 to 104 atoms): 1,189 to 4,256 s each on 16 vCPUs (AMD EPYC, Intel Xeon).", "HSE06 levels in VASP, 4 runs (97 to 104 atoms): 503 to 779 s each on 16 vCPUs (AMD EPYC).", "r²SCAN optical spectrum in VASP, 4 runs (97 to 104 atoms): 961 to 1,886 s each on 16 vCPUs (AMD EPYC)."]}